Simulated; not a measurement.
{"formula": "MnFe5", "space_group": "Cmmm", "property": "electric field gradients and quadrupole couplings", "method": {"name": "r²SCAN", "program": "dft", "known_error": "In our tests on 74 crystals, none a known magnet or with a U, 83 quadrupole couplings lay typically 10% from the measured ones, but small ones can be far off, and in four salts with nearly degenerate d orbitals Fe's Mössbauer splittings were mostly 1.6 to 3 times too large."}, "notes": ["The gradients are for atoms at rest. Vzz is the tensor's principal value of largest size. A coupling is the size of eQVzz/h, for the isotope's tabulated quadrupole moment Q (Stone, IAEA, INDC(NDS)-0833, 2021). A site's number counts its element's sites in the structure's order.", "The gradients are those of the magnetic state, whose order, uneven filling of the orbitals or slight distortion can give a site a gradient or an asymmetry that the structure's symmetry forbids. Where it makes a site's atoms differ, the largest is given. An NQR line leaves out the hyperfine field of that order, which would split it.", "The remaining notes are on the crystal's structure and ground state.", "r²SCAN puts the magnetic metals Cr, Fe and Co too low in energy beside many of their compounds, so one that has been made can seem unstable, most of all where that element is among its competing phases.", "r²SCAN can give a metal moments that are too large, or that the real one lacks, and can choose the wrong order."], "caution": "Some of these results are doubtful; see the notes after them.", "structure": {"cell": {"a": 4.102, "b": 12.283, "c": 2.924}, "sites": [["Mn", "2a", 0, 0, 0], ["Fe", "2c", 0.5, 0, 0.5], ["Fe", "4i", 0, 0.3372, 0], ["Fe", "4j", 0, 0.173, 0.5]], "relaxed_in": "r²SCAN", "starting_structure": "a calculated one from the Alexandria database"}, "values": {"sites": {"Mn": {"Vzz_1e21_V_per_m2": 0.14, "asymmetry": 0.38, "Vzz_axis": "along c", "isotope": "55Mn", "quadrupole_coupling_size_MHz": 1.08, "highest_NQR_line_MHz": 0.316}, "Fe1": {"Vzz_1e21_V_per_m2": -2.16, "asymmetry": 0.72}, "Fe2": {"Vzz_1e21_V_per_m2": 0.23, "asymmetry": 0.32}, "Fe3": {"Vzz_1e21_V_per_m2": -1.03, "asymmetry": 0.93}}}, "ground_state": {"method": "r²SCAN", "program": "dft", "energy_above_hull_meV_per_atom": 84, "magnetic_order": "ferromagnetic"}, "notes_on_the_results": {"notes": ["At Mn, a coarser mesh of k-points changes the gradient by 11%.", "By Löwdin's projections, Mn's d orbitals hold 5.78 electrons, and dxy + dx²−y² − (dxz + dyz)/2 − dz² is 0.00, with z along the axis of Vzz. These counts move charge from anions to cations, so they compare only between sites with like neighbours, and to about 0.03 electron. A positive imbalance makes Vzz more positive, but uneven p orbitals, which aren't counted, often outweigh it.", "At Fe1, Fe2 and Fe3, a coarser mesh of k-points may change the gradient by up to a quarter, or by 0.04 × 10²¹ V/m² where it is small.", "Where the asymmetry is near 1, Vzz's sign and axis say little."]}, "run_times": {"this_property": ["r²SCAN single point with electric field gradients, 2 runs (6 atoms, spin-polarised): 46 s (2,496 k-points) and 85 s (5,400 k-points) on 16 vCPUs (AMD EPYC).", "r²SCAN single point (6 atoms, 1,188 k-points, spin-polarised): 1.8 min on 4 vCPUs (AMD EPYC).", "Together these used 42 vCPU-minutes."]}}